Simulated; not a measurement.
{"formula": "C4H5CoN9", "space_group": "P2_1/c", "property": "effective masses", "method": {"name": "r²SCAN+rVV10 without spin–orbit coupling or phonons, as the bare bands' conductivity masses, averaged over each edge's carriers at 300 K", "program": "The DFT code and BoltzTraP2 26.3.1"}, "notes": ["A carrier's mass is the harmonic mean over directions.", "The distance to the next band is the least at one k-point, among the states within 0.1 eV of the edge.", "The moments are held in their order, which a real crystal may have lost at 300 K. Another order, even of nearly the same energy, can halve or double a heavy mass.", "Values are capped at 50 mₑ. A heavier mass is only rough, and the interpolation's noise can make it far too light.", "The remaining notes are on the crystal's structure and ground state.", "r²SCAN makes azides too stable beside N₂. So an azide can seem stable though the real one would release energy by giving off N₂.", "Without a U, the gap in r²SCAN+rVV10 of a compound with moments on an open d shell can be several times too narrow.", "r²SCAN+rVV10 can choose the wrong magnetic order, or give one to a crystal that really has none."], "caution": "Some of these results are doubtful; see the notes after them.", "values": {"electron_mass_mₑ": "over 50", "electron_masses_by_direction_mₑ": {"along b": "over 50", "at 13° from c": "over 50", "at 13° from the normal to the bc plane": "over 50"}, "electron_density_of_states_mass_mₑ": 20, "effective_density_of_conduction_states_at_300_K_per_cm3": 2.3e+21, "distance_to_the_next_conduction_band_of_its_spin_eV": 0.0, "hole_mass_mₑ": "over 50", "hole_masses_by_direction_mₑ": {"at 5° from a": 25, "along b": "over 50", "at 5° from the normal to the ab plane": "over 50"}, "hole_density_of_states_mass_mₑ": 18, "effective_density_of_valence_states_at_300_K_per_cm3": 1.9e+21, "distance_to_the_next_valence_band_of_its_spin_eV": 0.0}, "structure": {"cell": {"a": 7.238, "b": 14.03, "c": 9.949, "beta": 129.41}, "sites": [["Co", "4e", 0.1478, 0.0742, 0.4809], ["C", "4e", 0.0335, 0.7406, 0.4672], ["C", "4e", 0.0368, 0.6679, 0.3693], ["C", "4e", 0.2442, 0.247, 0.8778], ["C", "4e", 0.2485, 0.1779, 0.7825], ["N", "4e", 0.1028, 0.1758, 0.3051], ["N", "4e", 0.1083, 0.1846, 0.6079], ["N", "4e", 0.1778, 0.5913, 0.4496], ["N", "4e", 0.2035, 0.5313, 0.1617], ["N", "4e", 0.199, 0.5388, 0.8665], ["N", "4e", 0.3416, 0.5667, 0.8567], ["N", "4e", 0.3722, 0.5825, 0.2184], ["N", "4e", 0.4618, 0.1282, 0.2265], ["N", "4e", 0.478, 0.5991, 0.8409], ["H", "4e", 0.1472, 0.734, 0.6075], ["H", "4e", 0.1595, 0.5358, 0.3773], ["H", "4e", 0.2783, 0.5846, 0.5805], ["H", "4e", 0.3566, 0.2412, 1.0178], ["H", "4e", 0.3623, 0.1162, 0.8435]], "relaxed_in": "r²SCAN+rVV10", "starting_structure": "a measured one from the Crystallography Open Database"}, "ground_state": {"method": "r²SCAN+rVV10", "program": "dft", "energy_above_hull_meV_per_atom": 290, "magnetic_order": "antiferromagnetic"}, "notes_on_the_results": {"notes": ["Electrons: 180 mₑ along b, 220 at 13° from c and 290 at 13° from the normal to the bc plane, with a harmonic mean of 220. Their density-of-states mass, with all bands and valleys, is 20.5 mₑ. At the edge's own wavevector, the next band of its spin lies 0.01 eV higher. Among the states within 0.1 eV of the edge, that vertical distance falls to zero.", "Holes: 25.3 mₑ at 5° from a, 80 along b and 140 at 5° from the normal to the ab plane, with a harmonic mean of 51. Their density-of-states mass, with all bands and valleys, is 17.8 mₑ. Two bands of one spin meet at the edge, to within 5 meV.", "The gap of these bands, 1.46 eV, is well under HSE06's, 3.09, but HSE06 can overstate the gaps of such compounds, so either may be the nearer.", "The magnetic cell is twice as large as the crystal's primitive cell. That folds the bands, so the next band can be the same one, brought from another wavevector.", "The interpolation failed our checks on a uniform k-mesh of 36 points, so these masses are from one of 96, with any finer points near the band edges.", "The remaining notes are on the crystal's structure and ground state.", "Its volume ends 5% smaller than in the measured structure from which it began."], "on_the_method": {"known_error": "We have no test on magnets or on bands as narrow as its electrons' and holes', whose masses depend strongly on the functional, and whose real carriers often hop as small polarons."}}, "run_times": {"this_property": ["r²SCAN+rVV10 single point with band energies, 14 runs (152 atoms, 36 k-points, spin-polarised): from 77 s (bands at 1 k-point) to 13 min (bands at 199 k-points) on 16 vCPUs (AMD EPYC), summing to 1.8 h.", "BoltzTraP2, band interpolation and Boltzmann transport, 2 runs (152 atoms, 36 bands): 4 s (57 irreducible k-points) and 6 s (203 irreducible k-points) on 4 vCPUs (AMD EPYC).", "Together these used 29 vCPU-hours."]}}